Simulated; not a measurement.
{"reaction": "SiH2Br2 + HF → SiHFBr2 + H2", "what": "Exchange of H in dibromosilane with HF, in the gas", "about": "Each species is calculated as one uncharged molecule in vacuum, in its lowest form found, whatever its form in a real solid, liquid or vapour. Molecules are chosen to fill series, and some have never been made.", "series": ["Exchange of H in SiH2Z2 with HF, in the gas", "Exchange of H in SiH2Br2 with a co-reactant, in the gas"], "method": {"program": "The DFT code, in Gaussian basis sets, with all electrons and scalar relativity (X2C).", "structures": "Shapes, conformers and spins were searched with the learned potential OrbMol-v2. The lowest few of each spin were then relaxed in PBE0-D3(BJ), which also gave the harmonic vibrations. That used x2c-TZVPPall on C and H, and the energies' basis on other atoms.", "energies": "Single points on those structures, each with a search for lower electronic states, in x2c-TZVPPall (quadruple zeta from K on) with added diffuse functions, and with no counterpoise correction. Open shells are unrestricted, and so is a singlet where that lowers it. Each species has the spin that is lowest in ωB97M-V, which is the main method. ωB97M(2) is a double hybrid.", "CCSD(T)": "On restricted Hartree–Fock orbitals, in x2c-TZVPPall, plus MP2's change on going to x2c-QZVPPall with added diffuse functions. Hf to Hg instead have cc-pwCVTZ-PP and cc-pwCVQZ-PP, with core potentials. The valence is correlated, with any shells just under it, and the rest is frozen. It isn't extrapolated to a complete basis.", "thermal_terms": "An ideal gas at 1 bar, of rigid rotors with PBE0-D3(BJ)'s unscaled harmonic vibrations. The entropy of modes under about 100 cm⁻¹ is damped by Grimme's formula. Only one conformer counts, so entropies and free energies of floppy molecules are rough. All the methods share these terms, and the spin–orbit shift.", "charges_and_bond_orders": "Intrinsic charges and spin populations come from the DFT code's own form of intrinsic atomic orbitals, and bond orders are Wiberg–Mayer indices in similar orbitals.", "spin_orbit_coupling": "Only degenerate radicals' first-order lowering is counted, from their PBE0 orbitals, or for a free atom from the DFT code's built-in PBE atom."}, "check_against_measurements": "On 30 measured exchange enthalpies (nearly all the mean, per ligand, of replacing all of a centre's halides, methyls or hydrides with HF or water), ωB97M-V is off by a mean of 5 kJ/mol (11%), and passes the marks that were set beforehand. Its changes between like molecules are 19% off, and 58 of the 58 clear ones have the right sign. The other methods' mean errors are PBE0-D3(BJ) 15% on 32, r²SCAN-D4 10% on 32, ωB97M(2) 9.7%, CCSD(T) 7.6%. Cases that the two ωB97M functionals were probably fitted to don't count for those.", "check_of_the_search": "Of 139 random reactions that were searched again, with 2.5 times the effort and other random starts, 0 of 263 species and 2 of 32 saddles came out over 4 kJ/mol lower. The largest fall in a barrier was 41 kJ/mol (13%). The reaction enthalpies moved by a mean of 0.1 kJ/mol (0.04%). That leaves out 1 whose repeat hadn't ended.", "products_less_reactants": {"enthalpy_at_298_K_kJ_per_mol": {"ωB97M-V": -125.8, "PBE0-D3(BJ)": -114.8, "r²SCAN-D4": -132.5, "ωB97M(2)": -124.5, "CCSD(T)": -125.8}, "agreement": "The 5 values agree on its sign. They span 18 kJ/mol, or 14% of ωB97M-V's.", "its_parts_kJ_per_mol": {"ωB97M-V electronic energy": -116.0, "spin–orbit shift": 0.0, "PBE0-D3(BJ) zero-point energy": -11.9, "heating to 298 K": 2.1}, "PBE0-D3(BJ)_entropy_at_298_K_J_per_mol_K": -18, "ωB97M-V_Gibbs_energy_at_1_bar_kJ_per_mol": {"298 K": -120, "500 K": -117, "700 K": -114}, "D3(BJ)_dispersion's_part_of_PBE0's_value_kJ_per_mol": -0.5}, "barrier": {"path": "One step, in the reactant's spin, in which one molecule of the co-reactant binds to the centre, and passes a hydrogen to the leaving ligand's donor atom. No other mechanism was searched, and one may be faster. Any complex of the two reactants isn't calculated here. Where a Lewis acid meets a base such as NH3 or H2O, the barrier from their complex can be higher by 100 kJ/mol or more.", "search": "It's the lowest found in 16 tries with the learned potential OrbMol-v2, refined in PBE0-D3(BJ). It was followed downhill to both sides in PBE0-D3(BJ) too.", "check_against_measurements": "This kind of step is unchecked, as the check had no such case. A check on 9 measured activation energies (of β-hydride elimination from alkyls of B, Al and Ga, and of the decay of SiH4, Si2H6 and GeH4) missed its marks, as only 5 gave a saddle in PBE0. With ωB97M-V added for such saddles, 9 of the same cases give one, and ωB97M-V is off by a mean of 10 kJ/mol (6.3%), and most on Si2H6, whose saddle lies under its products. Its changes between like molecules are 83% off, and too few are clear for a verdict.", "from_the_separate_reactants_to_the_saddle_without_tunnelling": {"enthalpy_at_298_K_kJ_per_mol": {"ωB97M-V": 125.1, "PBE0-D3(BJ)": 119.0, "r²SCAN-D4": 107.2, "ωB97M(2)": 132.5, "CCSD(T)": 137.7}, "agreement": "The 5 values agree on its sign. They span 30 kJ/mol, or 24% of ωB97M-V's.", "its_parts_kJ_per_mol": {"ωB97M-V electronic energy": 131.3, "spin–orbit shift": 0.0, "PBE0-D3(BJ) zero-point energy": -1.6, "heating to 298 K": -4.6}, "PBE0-D3(BJ)_entropy_at_298_K_J_per_mol_K": -130, "ωB97M-V_Gibbs_energy_at_1_bar_kJ_per_mol": {"298 K": 164, "500 K": 191, "700 K": 219}, "D3(BJ)_dispersion's_part_of_PBE0's_value_kJ_per_mol": -4.8}, "saddle_in_PBE0-D3(BJ)": {"imaginary_wavenumber_cm⁻¹": 1108, "breaking": [{"bond": "F–H", "length_Å": 1.198, "order": 0.3}, {"bond": "Si–H", "length_Å": 1.665, "order": 0.44}], "forming": [{"bond": "H–H", "length_Å": 0.984, "order": 0.38}, {"bond": "Si–F", "length_Å": 1.906, "order": 0.31}], "moving_hydrogen's_intrinsic_charge_e": 0.32, "centre's_intrinsic_charge_e": 0.96, "atoms_Å": "Si 0.000 0.000 0.000; H 0.037 0.553 -1.358; H -1.290 -0.516 0.916; Br 1.663 0.507 1.334; Br 0.263 -2.185 -0.477; F -1.063 1.504 0.492; H -1.459 0.453 0.908"}}, "rates": {"method": "Transition-state theory for this one path, with no tunnelling or recrossing, for a free precursor molecule in 100 Pa of the co-reactant. It's capped where the step or its reverse would outrun the collisions of hard spheres 5 Å across. Where the two bind by over about 90 kJ/mol, most of the precursor can be held as their complex, and reacts more slowly than this. It's the forward rate alone, in the high-pressure limit, so a small molecule at a reactor's pressure can be far slower, and a surface far faster. The rates aren't checked against measurements, and an error of 10 kJ/mol changes one 8-fold at 300 °C. The methods share their entropies, whose error can be tenfold too, and isn't in the spread.", "200 °C": {"log10_of_the_rate_per_s": {"ωB97M-V": -10.7, "PBE0-D3(BJ)": -10.0, "r²SCAN-D4": -8.7, "ωB97M(2)": -11.5, "CCSD(T)": -12.1}, "spread_across_methods_in_powers_of_ten": 3.4, "in_ωB97M-V": {"set_by": "the saddle", "ΔH_kJ_per_mol": 124, "log10_of_the_prefactor_of_exp(−ΔH/RT)_per_s": 3.0}}, "300 °C": {"log10_of_the_rate_per_s": {"ωB97M-V": -8.3, "PBE0-D3(BJ)": -7.7, "r²SCAN-D4": -6.6, "ωB97M(2)": -8.9, "CCSD(T)": -9.4}, "spread_across_methods_in_powers_of_ten": 2.8, "in_ωB97M-V": {"set_by": "the saddle", "ΔH_kJ_per_mol": 124, "log10_of_the_prefactor_of_exp(−ΔH/RT)_per_s": 3.0}}, "400 °C": {"log10_of_the_rate_per_s": {"ωB97M-V": -6.5, "PBE0-D3(BJ)": -6.1, "r²SCAN-D4": -5.1, "ωB97M(2)": -7.1, "CCSD(T)": -7.5}, "spread_across_methods_in_powers_of_ten": 2.4, "in_ωB97M-V": {"set_by": "the saddle", "ΔH_kJ_per_mol": 124, "log10_of_the_prefactor_of_exp(−ΔH/RT)_per_s": 3.1}}}, "species": [{"species": "SiH2Br2", "name": "dibromosilane", "formula": "H2Br2Si", "spin": "singlet", "starts_relaxed": {"by the learned potential": 16, "by DFT, until clearly higher": 3}, "in_PBE0-D3(BJ)": {"bonds_to_the_centre": [{"ligand": "H", "count": 2, "distances_Å": {"Si–H": 1.475}, "bond_order": 0.91, "relaxed_force_constant_N_per_m": 294, "ligand's_intrinsic_charge_e": -0.11}, {"ligand": "Br", "count": 2, "distances_Å": {"Si–Br": 2.205}, "bond_order": 0.95, "relaxed_force_constant_N_per_m": 237, "ligand's_intrinsic_charge_e": -0.25}], "angles_degrees": {"Br–Si–Br": [111], "Br–Si–H": [108], "H–Si–H": [113]}, "centre's_charge_e": {"intrinsic": 0.72, "Bader": 2.69}, "dipole_moment_D": 1.04, "highest_filled_level_eV": -8.6, "orbital_gap_eV": 7.78, "zero_point_energy_kJ_per_mol": 50.9, "entropy_at_298_K_J_per_mol_K": 310, "strongest_harmonic_infrared_bands_[cm⁻¹,km/mol]": [[469, 100], [832, 256], [935, 101], [2258, 57], [2276, 58]], "atoms_Å": "Si 0.000 0.000 0.000; H -0.042 1.092 -0.991; H -0.880 0.251 1.157; Br 2.071 -0.198 0.731; Br -0.661 -1.856 -0.988"}}, {"species": "HF", "name": "hydrogen fluoride", "formula": "HF", "smiles": "F", "spin": "singlet"}, {"species": "SiHFBr2", "name": "dibromofluorosilane", "formula": "HBr2FSi", "spin": "singlet", "starts_relaxed": {"by the learned potential": 16, "by DFT, until clearly higher": 3}, "in_PBE0-D3(BJ)": {"bonds_to_the_centre": [{"ligand": "H", "count": 1, "distances_Å": {"Si–H": 1.468}, "bond_order": 0.87, "relaxed_force_constant_N_per_m": 303, "ligand's_intrinsic_charge_e": -0.13}, {"ligand": "F", "count": 1, "distances_Å": {"Si–F": 1.584}, "bond_order": 0.65, "relaxed_force_constant_N_per_m": 549, "ligand's_intrinsic_charge_e": -0.55}, {"ligand": "Br", "count": 2, "distances_Å": {"Si–Br": 2.188}, "bond_order": 0.97, "relaxed_force_constant_N_per_m": 250, "ligand's_intrinsic_charge_e": -0.24}], "angles_degrees": {"Br–Si–Br": [111], "Br–Si–F": [108], "Br–Si–H": [110], "F–Si–H": [109]}, "centre's_charge_e": {"intrinsic": 1.16, "Bader": 2.88}, "dipole_moment_D": 0.97, "highest_filled_level_eV": -8.81, "orbital_gap_eV": 8.09, "zero_point_energy_kJ_per_mol": 37.5, "entropy_at_298_K_J_per_mol_K": 335, "strongest_harmonic_infrared_bands_[cm⁻¹,km/mol]": [[495, 142], [784, 193], [803, 44], [910, 154], [2300, 52]], "atoms_Å": "Si 0.000 0.000 0.000; H 1.405 0.344 -0.254; F -0.655 -0.506 -1.350; Br -1.098 1.766 0.679; Br -0.127 -1.611 1.475"}}, {"species": "H2", "name": "hydrogen", "formula": "H2", "smiles": "[H][H]", "spin": "singlet"}], "run_times": ["search over shapes, conformers and spins, with the learned potential OrbMol-v2, 4 runs (2 to 5 atoms): 10 to 26 s each on 4 vCPUs (AMD EPYC).", "PBE0-D3(BJ) relaxations and vibrations, in the DFT code, 4 runs (2 to 5 atoms): 3 to 207 s each on 4 vCPUs (AMD EPYC).", "single points in four functionals, with PBE0's charges and bond orders, in the DFT code, 5 runs (2 to 7 atoms): 9 to 82 s each on 4 vCPUs (AMD EPYC).", "CCSD(T) in a triple-zeta basis, and MP2 in a quadruple-zeta one, in the DFT code, 3 runs (5 to 7 atoms): 16 to 44 s each on 8 vCPUs (AMD EPYC).", "CCSD(T) in a triple-zeta basis, and MP2 in a quadruple-zeta one, in the DFT code, 2 runs (2 atoms): 3 s each on 4 vCPUs (AMD EPYC).", "search for the saddle point, with the learned potential OrbMol-v2 (7 atoms): 84 s on 4 vCPUs (AMD EPYC).", "PBE0-D3(BJ) saddle search and vibrations, in the DFT code (7 atoms): 506 s on 4 vCPUs (AMD EPYC)."]}